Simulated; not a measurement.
{"formula": "Ti4VB6", "space_group": "Cmmm", "property": "electric field gradients and quadrupole couplings", "method": {"name": "r²SCAN", "program": "dft", "known_error": "In our tests on 74 crystals, 83 quadrupole couplings of various elements lay typically 10% from the measured ones, and within 25% four times in five, though small ones can be far off."}, "notes": ["The gradients are for atoms at rest. Vzz is the tensor's principal value of largest size. A coupling is the size of eQVzz/h, for the isotope's tabulated quadrupole moment Q (Stone, IAEA, INDC(NDS)-0833, 2021). A site's number counts its element's sites in the structure's order."], "caution": "Some of these results are doubtful; see the notes after them.", "structure": {"cell": {"a": 3.019, "b": 22.106, "c": 3.218}, "sites": [["Ti", "4i", 0, 0.3869, 0], ["Ti", "4j", 0, 0.1939, 0.5], ["V", "2a", 0, 0, 0], ["B", "4i", 0, 0.2719, 0], ["B", "4j", 0, 0.0802, 0.5], ["B", "4j", 0, 0.4611, 0.5]], "relaxed_in": "r²SCAN", "starting_structure": "a calculated one from the Open Quantum Materials Database"}, "values": {"sites": {"Ti1": {"Vzz_1e21_V_per_m2": -1.81, "asymmetry": 0.32, "isotope": "49Ti", "quadrupole_coupling_size_MHz": 10.8, "highest_NQR_line_MHz": 2.29}, "Ti2": {"Vzz_1e21_V_per_m2": -1.45, "asymmetry": 0.17, "isotope": "49Ti", "quadrupole_coupling_size_MHz": 8.68, "highest_NQR_line_MHz": 1.85}, "V": {"Vzz_1e21_V_per_m2": -3.55, "asymmetry": 0.8, "isotope": "51V", "quadrupole_coupling_size_MHz": 4.46, "highest_NQR_line_MHz": 0.89}, "B1": {"Vzz_1e21_V_per_m2": 0.08, "asymmetry": 0.43, "Vzz_axis": "along b", "isotope": "11B", "quadrupole_coupling_size_MHz": 0.083, "highest_NQR_line_MHz": 0.043}, "B2": {"Vzz_1e21_V_per_m2": -0.21, "asymmetry": 0.14, "Vzz_axis": "along a", "isotope": "11B", "quadrupole_coupling_size_MHz": 0.204, "highest_NQR_line_MHz": 0.102}, "B3": {"Vzz_1e21_V_per_m2": -0.42, "asymmetry": 0.87, "Vzz_axis": "along b (towards a neighbouring B)", "isotope": "11B", "quadrupole_coupling_size_MHz": 0.409, "highest_NQR_line_MHz": 0.229}}}, "ground_state": {"method": "r²SCAN", "program": "dft", "energy_above_hull_meV_per_atom": 78, "magnetic_order": "none"}, "notes_on_the_results": {"notes": ["By Löwdin's projections, B1's p orbital along the axis of Vzz holds 0.96 electrons, and the two across it 0.91 each on average; B2's p orbital along the axis of Vzz holds 0.87 electrons, and the two across it 0.95 each on average; B3's p orbital along the axis of Vzz holds 0.90 electrons, and the two across it 0.89 each on average. These counts move charge from anions to cations, so they compare only between sites with like neighbours, and to about 0.03 electron. In our tests an imbalance of under 0.2 electron followed the gradient poorly.", "At Ti1, Ti2 and V, a coarser mesh of k-points may change the gradient by up to a quarter, or by 0.04 × 10²¹ V/m² where it is small.", "Where the asymmetry is near 1, Vzz's sign and axis say little."]}, "run_times": {"this_property": ["r²SCAN single point with electric field gradients (11 atoms, 2,520 k-points): 15 s on 16 vCPUs (AMD EPYC).", "r²SCAN single point with electric field gradients (11 atoms, 960 k-points): 21 s on 4 vCPUs (AMD EPYC).", "r²SCAN single point (11 atoms, 960 k-points): 29 s on 4 vCPUs (AMD EPYC).", "Together these used 7.3 vCPU-minutes."]}}